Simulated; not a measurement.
{"formula": "CaZn", "space_group": "Cmcm", "property": "electron–phonon coupling and superconductivity", "method": {"name": "Harmonic phonons and their coupling to the electrons by linear response in r²SCAN, without spin–orbit coupling, and then the isotropic Eliashberg equations, with an assumed μ* of 0.13, the conventional value (arXiv:cond-mat/9604124), which we take at the phonons' root mean square energy", "program": "dft", "known_error": "In our tests on 39 superconductors it gave 0.3 to 5.5 times the measured transition temperature, and typically 1.3 times, on 20 its λ was typically 1.5 times the value inferred from experiment, and a few metals that hardly superconduct, or don't, got transitions of up to 12 K."}, "notes": ["The mesh of phonons stands for a supercell 11 Å wide. The electrons' smearing of 0.4 eV, with which the phonons were calculated, can hide a weak charge-density wave. For the sums over the Fermi surface, the phonons and their coupling were interpolated onto a much denser mesh.", "A transition temperature of zero means that none was found down to 0.1 K.", "Our own script gets the gap at 0 K, which is Δ and not 2Δ, from the isotropic transition by Mitrović's fit, the coherence length from that gap, and the penetration depth from λ and the plasma energy, as means over directions for a crystal without defects."], "caution": "Some of these results are doubtful; see the notes after them.", "values": {"electron_phonon_coupling_lambda": 0.41, "lambda_by_the_element_that_moves": {"Ca": 0.16, "Zn": 0.25}, "three_lowest_branches_share_of_lambda_percent": 44, "most_strongly_coupled_share_of_the_zone_that_gives_half_of_lambda_percent": 43, "superconducting_temperature_K": 0.23, "superconducting_temperature_at_other_mu_star_K": {"0.10": 0.53, "0.16": 0}, "superconducting_temperature_anisotropic_K": 0.25, "superconducting_temperature_by_mcmillans_formula_K": 0.27, "superconducting_temperature_by_allen_and_dynes_formula_K": 0.28, "superconducting_gap_meV": 0.035, "london_penetration_depth_nm": 45, "coherence_length_nm": 2500, "sommerfeld_coefficient_with_phonon_enhancement_mJ_per_K2_per_mol_of_formula_units": 5.1, "states_of_both_spins_at_fermi_level_per_eV_per_atom": 0.77, "plasma_energy_eV": 5.1, "root_mean_square_fermi_speed_1e6_m_per_s": 0.59, "coupling_weighted_logarithmic_mean_phonon_energy_meV": 11, "coupling_weighted_root_mean_square_phonon_energy_meV": 14, "lambda_times_mean_square_phonon_energy_meV2": 75, "phonon_energy_below_which_half_of_lambda_lies_meV": 12, "highest_phonon_energy_meV": 23}, "structure": {"cell": {"a": 4.216, "b": 11.246, "c": 4.411}, "sites": [["Ca", "4c", 0, 0.1453, 0.25], ["Zn", "4c", 0, 0.4391, 0.25]], "relaxed_in": "r²SCAN", "starting_structure": "a calculated one from the Materials Project"}, "ground_state": {"method": "r²SCAN", "program": "dft", "energy_above_hull_meV_per_atom": 0, "magnetic_order": "none"}, "notes_on_the_results": {"notes": ["The anisotropic transition temperature is from equations that let the gap vary over the Fermi surface, and follow the density of states away from the Fermi level. At a quarter of that temperature, the middle 90% of the states at the Fermi level have gaps of 0.031 to 0.048 meV, a spread of 45% of their mean. With a transition under 1 K, that spread is unsure, and isn't among the values.", "With an eighth of the points on the mesh for the Fermi surface, λ comes out 2% higher, and the transition within 0.1 K. The full mesh's density of states is within 3% of the converged one. The phonons' own mesh wasn't refined. The phonons were calculated directly at none of the wavevectors that would double the primitive cell, so an instability there could be missed."]}, "run_times": {"this_property": ["r²SCAN single point (4 atoms, 100 k-points): 6 s on 4 vCPUs (AMD EPYC).", "r²SCAN relaxation (4 atoms, 420 k-points, 5 steps): 13 s on 4 vCPUs (AMD EPYC).", "r²SCAN relaxation (4 atoms, 2,112 k-points, 5 steps): 15 s on 16 vCPUs (AMD EPYC).", "r²SCAN DFPT electron–phonon coupling with its ground state, Boltzmann resistivity and Eliashberg equations (4 atoms, 405 k-points, 15-point q-mesh, 7,680-point fine k- and q-mesh): 57 min on 16 vCPUs (AMD EPYC).", "Together these used 15 vCPU-hours."]}}